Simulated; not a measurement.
{"material": "amorphous SiO₂/largely crystalline HfO₂ with an oxide layer of 50% Dy and 50% Gd", "family": "dipole layers between amorphous silica and largely crystalline hafnia", "design": {"dopant": "Dy", "codopant": "Gd", "share": 50}, "added_cations_1e14_per_cm2": {"Dy": 3.63, "Gd": 3.63}, "method": "Learned potentials made this structure. NEP89 quenched the two films, and PET-MAD relaxed them, and then, with every mass set to 25 u, melted the middle of the stack at 5000 K, held it at 3200 K for 4.5 ps, cooled it to 1400 K in 9 ps and then to 100 K, and relaxed it. r²SCAN in VASP at 420 eV (PAW, Γ point, dipole correction) then relaxed it for up to 12 steps, towards 0.12 eV/Å. Atoms tagged 0 stayed where the potentials put them, and those tagged 2 moved as one body. A threshold shift is the vacuum step of a blank, which is the same stack with a layer of HfO₂, less this stack's. The learned potential is poor for open 4f shells, so it melted Y in place of Dy, and only the DFT relaxation tells the two apart. There Dy is trivalent, with its 4f electrons held in the core, so their levels are left out of the gap. The learned potential is poor for open 4f shells, so it melted Y in place of Gd, and only the DFT relaxation tells the two apart. There Gd is trivalent, with its 4f electrons held in the core, so their levels are left out of the gap. Our DFT code has no PAW file of Eu, Gd or Yb with 4f in the core, so VASP calculated these cells. The undoped ones are our DFT code's.", "check_against_measurements": "This method missed its check: for six elements, differences between mean shifts were 0.32 V off, where 0.25 was allowed and predicting no change gives 0.44. That supports a large change's direction, and not its size. The other quantities are unchecked. Measured with Dy alone, in other stacks: about −0.25 V from a 1 nm cap, of which an unknown share reached the interface (Van Elshocht et al., Journal of Vacuum Science and Technology B 27, 209, 2009). Measured with Gd alone, in other stacks: about −0.35 V from a cap of unknown dose, though +0.11 V without the gate's silicon overlayer (Caraveo-Frescas et al., Applied Physics Letters, 2012).", "limits": "There is no silicon channel, gate metal or fixed charge, and the layer was put at the interface by hand. The potentials have no explicit long-range electrostatics. PET-MAD's energies favour large dipoles more than r²SCAN's do, so it probably exaggerates differences between layers. The slab's free faces can set its gap. The melt's height is fixed by an assumed volume for each oxide, which the added thickness mostly repeats.", "note": "This is one small glass. Its step scatters from glass to glass by 0.6 to 1.2 V, depending on the layer, so only the mean of many is a prediction. A state's shares are of its weight inside VASP's PAW spheres, and another division would give other shares.", "caution": "Some of these results are doubtful; see the notes after them.", "zero_of_the_shifts": "The blank only adds HfO₂ to HfO₂, which should shift nothing, yet its vacuum step lies 0.26 ± 0.05 V from that of the stack with no layer, for an unknown cause. So the zero of these shifts is unsure by about that much, and those from the blank were mostly more negative than the measured ones.", "threshold_shift_of_all_cells_V": {"mean": -0.397, "standard_error": 0.07, "cells": 128, "mean_from_the_stack_with_no_layer": -0.133}, "r2SCAN": {"vacuum_step_hafnia_less_silica_eV": -0.307, "slab_gap_eV": 3.691, "highest_filled_state_shares": {"O": 0.95, "Si": 0.0, "Hf": 0.05, "Dy": 0.0, "Gd": 0.0}, "lowest_empty_state_shares": {"O": 0.22, "Si": 0.01, "Hf": 0.08, "Dy": 0.27, "Gd": 0.43}, "threshold_shift_V": -0.983, "largest_force_left_eV_per_angstrom": 0.295, "dopants": {"Dy": {"effective_coordination_number": 5.22, "oxygen_bond_angstrom": 2.22, "share_of_its_oxygens_on_Si": 0.33, "share_of_its_oxygens_on_Hf": 0.6}, "Gd": {"effective_coordination_number": 5.32, "oxygen_bond_angstrom": 2.268, "share_of_its_oxygens_on_Si": 0.23, "share_of_its_oxygens_on_Hf": 0.82}}, "Si_O_Si_bridges": 42, "oxygens_on_one_Si": 12, "O_O_bonds": 0}, "structure_from_the_learned_potentials": {"cell_angstrom": [10.5, 10.5, 29.0], "elements": "O Si O Si O O O Si Si Si Si O O O O O O O Si O O O O O O O O Si Si O O O Si Si Si Si O O O O O Si O Si Si O O Si O O O Si Si Si O O Si O O O O O O O O O O Si Si O O Si O O O Hf Hf O O O O Hf Hf O O Hf O O O Hf Hf O Hf O O O O O O Hf Hf Hf O Hf Hf O O O O O O O O O Hf Hf Hf O O O O Hf Hf O O O Hf O O Hf O Hf Hf O Hf O O O O Hf O O O O O Dy O Gd O Gd O Dy O Gd O O O Dy O O Dy O O Gd", "tags": "00011100100010000111001100100010110000110000111000011111110011111011111012211122112222122111112111222211121111111112222122222211112121212212222211111111111111111111", "positions_angstrom": [[5.39, 8.342, 5.65], [2.246, 3.444, 5.734], [2.34, 6.485, 7.718], [3.677, 8.784, 10.894], [9.139, 4.979, 10.513], [5.927, 8.438, 13.812], [1.194, 2.421, 5.016], [0.856, 8.887, 6.232], [8.916, 3.971, 9.244], [4.861, 2.137, 6.348], [2.404, 6.354, 6.089], [0.125, 1.775, 7.341], [9.632, 8.866, 10.217], [1.341, 10.381, 5.795], [5.27, 7.155, 7.966], [6.27, 3.005, 6.36], [5.158, 4.375, 8.209], [3.62, 3.477, 10.157], [3.369, 0.784, 12.775], [4.868, 4.624, 15.629], [3.773, 2.955, 5.441], [7.704, 4.504, 8.244], [7.109, 5.959, 14.9], [6.341, 3.623, 13.896], [3.962, 6.274, 5.72], [1.108, 8.76, 7.83], [2.504, 8.19, 9.902], [6.443, 4.4, 7.213], [5.823, 9.786, 6.264], [7.312, 9.922, 5.675], [7.581, 0.116, 10.132], [1.628, 7.661, 5.494], [5.835, 5.054, 14.398], [7.357, 1.68, 10.492], [0.986, 2.712, 8.321], [5.941, 8.342, 8.821], [6.418, 5.698, 6.221], [5.719, 9.681, 7.892], [3.617, 10.346, 11.424], [0.111, 6.619, 11.851], [4.353, 1.982, 7.9], [0.433, 1.247, 5.838], [5.031, 0.62, 5.79], [8.786, 10.09, 6.227], [9.883, 8.194, 11.746], [5.116, 8.562, 10.176], [3.724, 7.868, 12.224], [1.553, 7.498, 8.731], [9.752, 8.802, 5.964], [9.444, 0.815, 5.376], [1.853, 4.984, 5.399], [2.242, 2.974, 10.843], [0.185, 5.533, 10.641], [4.668, 7.493, 13.469], [0.357, 9.194, 12.48], [2.457, 2.1, 12.187], [8.558, 5.488, 15.64], [5.972, 2.343, 9.927], [0.121, 3.906, 8.968], [8.699, 10.322, 7.843], [7.524, 8.2, 9.025], [5.123, 5.932, 13.256], [10.033, 2.222, 13.531], [0.505, 6.476, 9.381], [1.565, 2.048, 9.68], [2.088, 3.343, 7.333], [1.251, 4.322, 11.268], [8.45, 9.529, 9.294], [4.767, 3.033, 9.083], [8.553, 2.481, 9.7], [8.478, 7.913, 12.488], [5.295, 6.881, 6.364], [5.931, 2.366, 18.101], [7.714, 0.611, 23.98], [7.386, 9.361, 22.166], [4.726, 5.882, 19.811], [7.827, 8.07, 14.354], [0.674, 2.543, 18.328], [10.155, 0.616, 23.929], [4.857, 9.367, 21.97], [3.728, 7.471, 14.792], [9.824, 9.411, 19.896], [1.024, 4.111, 22.455], [2.463, 4.11, 23.982], [4.904, 7.616, 23.928], [8.86, 5.861, 23.555], [5.978, 7.684, 20.263], [7.714, 4.111, 23.984], [2.137, 2.361, 22.167], [9.847, 2.367, 19.842], [7.319, 0.676, 18.677], [8.69, 7.646, 19.563], [7.266, 3.996, 18.532], [5.997, 0.692, 20.267], [2.464, 0.61, 23.981], [3.274, 2.531, 18.072], [0.916, 5.773, 18.305], [0.667, 0.617, 20.254], [7.386, 2.362, 22.168], [3.608, 5.86, 23.556], [3.609, 9.359, 23.555], [6.274, 4.112, 22.456], [5.97, 9.508, 18.287], [8.023, 2.444, 13.889], [1.994, 7.57, 18.634], [2.136, 9.361, 22.167], [8.45, 2.291, 18.254], [0.763, 7.649, 20.345], [7.164, 1.54, 15.36], [0.764, 4.022, 20.369], [3.49, 4.119, 20.139], [8.611, 9.705, 18.123], [3.49, 0.626, 19.922], [3.389, 5.779, 18.156], [4.577, 2.367, 19.752], [1.023, 0.611, 22.456], [8.86, 2.362, 23.557], [10.155, 4.116, 23.925], [10.109, 2.368, 21.971], [8.63, 4.094, 19.957], [7.715, 7.611, 23.981], [1.024, 7.611, 22.453], [8.859, 9.361, 23.556], [2.464, 7.61, 23.979], [10.108, 9.37, 21.97], [10.108, 5.87, 21.97], [4.571, 9.403, 19.794], [9.059, 9.565, 14.755], [7.733, 7.88, 16.481], [2.014, 4.067, 18.765], [2.136, 5.86, 22.167], [7.121, 7.822, 18.353], [6.274, 7.611, 22.455], [6.237, 5.921, 18.396], [6.273, 0.61, 22.455], [8.648, 0.633, 20.204], [7.387, 5.86, 22.169], [10.155, 7.616, 23.926], [1.673, 7.612, 16.513], [3.609, 2.36, 23.557], [4.859, 2.367, 21.973], [4.904, 4.115, 23.928], [4.905, 0.613, 23.927], [4.858, 5.87, 21.972], [3.506, 7.615, 19.987], [2.867, 9.254, 15.758], [7.506, 1.857, 12.07], [5.224, 2.358, 15.506], [5.987, 4.06, 20.21], [0.346, 4.286, 13.637], [1.013, 10.342, 16.054], [0.297, 0.208, 13.949], [8.921, 4.172, 14.736], [1.871, 0.673, 18.372], [1.765, 4.359, 15.029], [3.277, 9.284, 17.99], [4.529, 1.382, 13.714], [9.995, 8.681, 16.549], [8.426, 5.088, 17.188], [2.487, 10.415, 13.818], [2.928, 5.796, 15.963], [0.65, 9.175, 18.417], [9.531, 6.681, 15.123], [9.886, 5.855, 19.831]]}, "structure_after_r2SCAN": {"cell_angstrom": [10.5, 10.5, 29.0], "elements": "O Si O Si O O O Si Si Si Si O O O O O O O Si O O O O O O O O Si Si O O O Si Si Si Si O O O O O Si O Si Si O O Si O O O Si Si Si O O Si O O O O O O O O O O Si Si O O Si O O O Hf Hf O O O O Hf Hf O O Hf O O O Hf Hf O Hf O O O O O O Hf Hf Hf O Hf Hf O O O O O O O O O Hf Hf Hf O O O O Hf Hf O O O Hf O O Hf O Hf Hf O Hf O O O O Hf O O O O O Dy O Gd O Gd O Dy O Gd O O O Dy O O Dy O O Gd", "tags": "00011100100010000111001100100010110000110000111000011111110011111011111012211122112222122111112111222211121111111112222122222211112121212212222211111111111111111111", "positions_angstrom": [[5.39, 8.342, 5.65], [2.246, 3.444, 5.734], [2.34, 6.485, 7.718], [3.632, 8.904, 10.798], [9.137, 5.008, 10.502], [5.767, 8.61, 13.367], [1.194, 2.421, 5.016], [0.856, 8.887, 6.232], [8.905, 3.969, 9.266], [4.861, 2.137, 6.348], [2.404, 6.354, 6.089], [0.125, 1.775, 7.341], [9.67, 8.871, 10.13], [1.341, 10.381, 5.795], [5.27, 7.155, 7.966], [6.27, 3.005, 6.36], [5.158, 4.375, 8.209], [3.615, 3.531, 10.115], [3.237, 0.831, 12.672], [4.482, 4.852, 15.399], [3.773, 2.955, 5.441], [7.704, 4.504, 8.244], [6.737, 6.15, 14.705], [6.012, 3.709, 13.772], [3.962, 6.274, 5.72], [1.108, 8.76, 7.83], [2.494, 8.268, 9.817], [6.443, 4.4, 7.213], [5.823, 9.786, 6.264], [7.312, 9.922, 5.675], [7.614, 0.139, 10.167], [1.628, 7.661, 5.494], [5.515, 5.18, 14.195], [7.31, 1.685, 10.579], [0.986, 2.712, 8.321], [5.941, 8.342, 8.821], [6.418, 5.698, 6.221], [5.719, 9.681, 7.892], [3.637, 10.484, 11.285], [0.06, 6.627, 11.831], [4.353, 1.982, 7.9], [0.433, 1.247, 5.838], [5.031, 0.62, 5.79], [8.786, 10.09, 6.227], [9.791, 8.172, 11.66], [5.092, 8.576, 10.164], [3.452, 8.028, 12.131], [1.553, 7.498, 8.731], [9.752, 8.802, 5.964], [9.444, 0.815, 5.376], [1.853, 4.984, 5.399], [2.231, 3.072, 10.812], [0.186, 5.55, 10.61], [4.491, 7.66, 13.286], [0.181, 9.158, 12.48], [2.465, 2.223, 12.151], [8.164, 5.778, 15.516], [5.954, 2.335, 9.93], [0.121, 3.906, 8.968], [8.699, 10.322, 7.843], [7.518, 8.219, 9.032], [4.83, 6.071, 13.038], [9.644, 2.523, 13.507], [0.486, 6.495, 9.356], [1.571, 2.075, 9.687], [2.088, 3.343, 7.333], [1.255, 4.394, 11.208], [8.447, 9.549, 9.291], [4.767, 3.037, 9.083], [8.524, 2.524, 9.839], [8.318, 7.859, 12.22], [5.295, 6.881, 6.364], [5.457, 2.808, 17.771], [7.18, 1.033, 23.516], [6.852, 9.783, 21.702], [4.234, 6.303, 19.393], [7.584, 8.294, 14.0], [0.182, 2.968, 17.87], [9.62, 1.038, 23.465], [4.323, 9.79, 21.506], [3.7, 7.783, 14.684], [9.342, 9.861, 19.435], [0.489, 4.533, 21.991], [1.929, 4.532, 23.518], [4.37, 8.038, 23.464], [8.325, 6.284, 23.091], [5.496, 8.107, 19.795], [7.18, 4.533, 23.52], [1.602, 2.783, 21.703], [9.352, 2.778, 19.402], [6.884, 1.101, 18.097], [8.19, 8.14, 19.136], [6.778, 4.416, 18.245], [5.512, 1.077, 19.769], [1.93, 1.032, 23.517], [2.854, 2.922, 17.538], [0.493, 6.192, 17.85], [0.163, 1.042, 19.794], [6.852, 2.785, 21.704], [3.074, 6.283, 23.092], [3.075, 9.782, 23.091], [5.739, 4.535, 21.992], [5.554, 9.89, 17.806], [7.65, 2.527, 14.032], [1.557, 7.97, 18.251], [1.602, 9.783, 21.703], [7.974, 2.779, 17.836], [0.274, 8.057, 19.892], [6.743, 1.772, 15.609], [0.269, 4.431, 19.891], [2.98, 4.497, 19.65], [8.24, 10.168, 17.596], [3.004, 1.034, 19.454], [2.946, 6.215, 17.773], [4.073, 2.753, 19.346], [0.488, 1.034, 21.992], [8.326, 2.784, 23.093], [9.62, 4.539, 23.461], [9.574, 2.79, 21.507], [8.115, 4.464, 19.657], [7.18, 8.033, 23.517], [0.489, 8.034, 21.989], [8.325, 9.783, 23.092], [1.929, 8.032, 23.515], [9.573, 9.793, 21.506], [9.573, 6.292, 21.506], [4.14, 9.832, 19.342], [8.673, 9.914, 14.325], [7.442, 8.172, 16.077], [1.511, 4.458, 18.284], [1.602, 6.282, 21.703], [6.659, 8.192, 17.91], [5.739, 8.034, 21.991], [5.75, 6.324, 17.981], [5.738, 1.033, 21.991], [8.143, 1.046, 19.682], [6.852, 6.283, 21.705], [9.62, 8.039, 23.462], [1.324, 7.989, 16.086], [3.074, 2.782, 23.093], [4.324, 2.789, 21.509], [4.37, 4.538, 23.464], [4.37, 1.035, 23.463], [4.323, 6.292, 21.508], [3.033, 8.035, 19.602], [2.593, 9.571, 15.397], [7.309, 1.812, 12.173], [4.678, 2.596, 15.577], [5.464, 4.503, 19.82], [-0.183, 4.68, 13.619], [0.671, 10.702, 15.646], [0.012, 0.489, 13.573], [8.456, 4.313, 14.844], [1.378, 1.09, 17.87], [1.352, 4.67, 14.933], [2.868, 9.665, 17.61], [4.263, 1.231, 13.856], [9.655, 9.062, 16.156], [8.088, 5.634, 17.115], [2.142, 10.466, 13.444], [2.598, 6.157, 15.652], [0.226, 9.557, 17.996], [9.208, 6.804, 14.791], [9.366, 6.264, 19.322]]}, "notes_on_the_results": {"known_limit": "Where our DFT code holds a lanthanide's 4f shell in the core, it uses pslibrary's PAW files with an added f projector. That projector was set by agreement with VASP, so a repeat in VASP isn't wholly independent. "}, "run_times": ["melt and quench of 2 cells with the learned potential PET-MAD, 64 runs (164 atoms): 2,118 to 5,476 s each on 4 vCPUs (AMD EPYC, Intel Xeon).", "r²SCAN relaxation in VASP, 128 runs (164 atoms): 1,031 to 5,583 s each on 16 vCPUs (AMD EPYC, Intel Xeon).", "HSE06 single point in VASP, 4 runs (164 atoms): 1,487 to 2,239 s each on 16 vCPUs (AMD EPYC)."]}